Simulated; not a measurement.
{"formula": "Cs4NaCd3F12", "space_group": "Im-3m", "property": "band gap", "method": {"name": "HSE06, without phonons or spin–orbit coupling", "program": "dft", "known_error": "In our tests HSE06 and r²SCAN disagreed on which magnets are half-metals, as on Co₂MnSi and Co₂FeSi, and we have no test of one spin's gap against measurement."}, "notes": ["HSE06 exaggerates a metal's splitting of the spins, and can make a half-metal of one that really has no such gap, or no moments.", "The calculation keeps the crystal's symmetry, so it could miss a gap that needs orbitals or charges to order, or atoms to pair.", "The remaining notes are on the crystal's structure and ground state.", "Without a U, r²SCAN can turn an insulating oxide or halide with moments into a metal.", "r²SCAN can give a metal moments that are too large, or that the real one lacks, and can choose the wrong order."], "caution": "The crystal's structure or ground state is in some doubt; see the notes after the results.", "values": {"band_gap_eV": 0.0, "gap_of_one_spin_eV": 6.64}, "structure": {"cell": {"a": 8.935}, "sites": [["Cs", "8c", 0.25, 0.25, 0.25], ["Na", "2a", 0, 0, 0], ["Cd", "6b", 0, 0.5, 0.5], ["F", "12d", 0.25, 0, 0.5], ["F", "12e", 0.2609, 0, 0]], "relaxed_in": "r²SCAN", "starting_structure": "a calculated one from the Alexandria database"}, "ground_state": {"method": "r²SCAN", "program": "dft", "energy_above_hull_meV_per_atom": 0, "band_gap_eV": 0.0, "magnetic_order": "ferromagnetic", "kind_of_order_is_decided_in_this_method": false}, "notes_on_the_results": {"notes": ["It is a half-metal in HSE06: the majority spin has a gap of 6.64 eV, with the Fermi level about 0.5 eV above the gap's lower edge.", "In r²SCAN it is a half-metal too.", "The remaining notes are on the crystal's structure and ground state.", "The ground state's Fermi level lies about 0.1 eV below a gap of about 5.0 eV, with 1 hole between them for every 20 atoms. A functional without exact exchange, or a high symmetry, can spread out a carrier that the real crystal traps."]}, "run_times": {"this_property": ["HSE06 single point with band energies (20 atoms, 4×4×4 k-mesh, bands at 2 k-points, spin-polarised): 2.6 min on 16 vCPUs (Intel Xeon)."]}}